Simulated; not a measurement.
{"formula": "Nb4As3", "space_group": "Cmcm", "property": "electric field gradients and quadrupole couplings", "method": {"name": "r²SCAN", "program": "dft", "known_error": "In our tests on 74 crystals, 83 quadrupole couplings of various elements lay typically 10% from the measured ones, and within 25% four times in five, though small ones can be far off."}, "notes": ["The gradients are for atoms at rest. Vzz is the tensor's principal value of largest size. A coupling is the size of eQVzz/h, for the isotope's tabulated quadrupole moment Q (Stone, IAEA, INDC(NDS)-0833, 2021). A site's number counts its element's sites in the structure's order."], "caution": "Some of these results are doubtful; see the notes after them.", "structure": {"cell": {"a": 3.545, "b": 14.741, "c": 18.763}, "sites": [["Nb", "4a", 0, 0, 0], ["Nb", "4c", 0, 0.0568, 0.25], ["Nb", "8f", 0, 0.2636, 0.1595], ["Nb", "8f", 0, 0.3283, 0.5263], ["Nb", "8f", 0, 0.4686, 0.1191], ["As", "4c", 0, 0.4166, 0.25], ["As", "4c", 0, 0.6958, 0.25], ["As", "8f", 0, 0.1001, 0.1169], ["As", "8f", 0, 0.1553, 0.5785]], "relaxed_in": "r²SCAN", "starting_structure": "a measured one from the Crystallography Open Database"}, "values": {"sites": {"Nb1": {"Vzz_1e21_V_per_m2": 6.72, "asymmetry": 0.59, "isotope": "93Nb", "quadrupole_coupling_size_MHz": 52.0, "highest_NQR_line_MHz": 8.42}, "Nb2": {"Vzz_1e21_V_per_m2": -5.86, "asymmetry": 0.1, "isotope": "93Nb", "quadrupole_coupling_size_MHz": 45.3, "highest_NQR_line_MHz": 7.55}, "Nb3": {"Vzz_1e21_V_per_m2": -4.76, "asymmetry": 0.19, "isotope": "93Nb", "quadrupole_coupling_size_MHz": 36.8, "highest_NQR_line_MHz": 6.12}, "Nb4": {"Vzz_1e21_V_per_m2": -5.15, "asymmetry": 0.21, "isotope": "93Nb", "quadrupole_coupling_size_MHz": 39.9, "highest_NQR_line_MHz": 6.62}, "Nb5": {"Vzz_1e21_V_per_m2": -5.81, "asymmetry": 0.95, "isotope": "93Nb", "quadrupole_coupling_size_MHz": 45.0, "highest_NQR_line_MHz": 6.91}, "As1": {"Vzz_1e21_V_per_m2": -7.71, "asymmetry": 0.33, "Vzz_axis": "along c", "isotope": "75As", "quadrupole_coupling_size_MHz": 58.0, "highest_NQR_line_MHz": 29.5}, "As2": {"Vzz_1e21_V_per_m2": -1.96, "asymmetry": 0.49, "Vzz_axis": "along c", "isotope": "75As", "quadrupole_coupling_size_MHz": 14.8, "highest_NQR_line_MHz": 7.67}, "As3": {"Vzz_1e21_V_per_m2": -1.89, "asymmetry": 0.78, "Vzz_axis": "at 23° to its shortest bond (to Nb)", "isotope": "75As", "quadrupole_coupling_size_MHz": 14.2, "highest_NQR_line_MHz": 7.81}, "As4": {"Vzz_1e21_V_per_m2": 2.3, "asymmetry": 0.84, "Vzz_axis": "at 89° to its shortest bond (to Nb)", "isotope": "75As", "quadrupole_coupling_size_MHz": 17.3, "highest_NQR_line_MHz": 9.62}}}, "ground_state": {"method": "r²SCAN", "program": "dft", "energy_above_hull_meV_per_atom": 24, "magnetic_order": "none"}, "notes_on_the_results": {"notes": ["By Löwdin's projections, As1's p orbital along the axis of Vzz holds 1.25 electrons, and the two across it 1.20 each on average; As2's p orbital along the axis of Vzz holds 1.21 electrons, and the two across it 1.21 each on average; As4's p orbital along the axis of Vzz holds 1.21 electrons, and the two across it 1.22 each on average. These counts move charge from anions to cations, so they compare only between sites with like neighbours, and to about 0.03 electron. In our tests an imbalance of under 0.2 electron followed the gradient poorly.", "At Nb1, Nb2, Nb3, Nb4 and Nb5, a coarser mesh of k-points may change the gradient by up to a quarter, or by 0.04 × 10²¹ V/m² where it is small.", "Where the asymmetry is near 1, Vzz's sign and axis say little.", "The remaining notes are on the crystal's structure and ground state.", "Learned potentials relaxed some other structures of this formula and put them higher, and DFT didn't calculate them, so one may still be lower."]}, "run_times": {"this_property": ["r²SCAN single point with electric field gradients, 2 runs (28 atoms): 34 s (160 k-points) and 46 s (324 k-points) on 16 vCPUs (AMD EPYC).", "r²SCAN single point (28 atoms, 216 k-points): 51 s on 16 vCPUs (AMD EPYC).", "Together these used 35 vCPU-minutes."]}}